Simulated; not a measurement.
{"formula": "LaInCl4", "space_group": "Pnma", "property": "electric field gradients and quadrupole couplings", "method": {"name": "r²SCAN+rVV10", "program": "dft", "known_error": "In our tests on 74 crystals, 83 quadrupole couplings of various elements lay typically 10% from the measured ones, and within 25% four times in five, though small ones can be far off."}, "notes": ["The gradients are for atoms at rest. Vzz is the tensor's principal value of largest size. A coupling is the size of eQVzz/h, for the isotope's tabulated quadrupole moment Q (Stone, IAEA, INDC(NDS)-0833, 2021). A site's number counts its element's sites in the structure's order.", "Spin–orbit coupling is left out, which can move the gradients at and beside In. In our tests it moved some heavy elements' by next to nothing, and Bi's in Bi₂Se₃ by over half.", "The remaining notes are on the crystal's structure and ground state.", "The gap of a halide in r²SCAN+rVV10 is typically 25 to 35% too narrow, by our tests."], "caution": "Some of these results are doubtful; see the notes after them.", "structure": {"cell": {"a": 7.692, "b": 4.335, "c": 19.118}, "sites": [["La", "4c", 0.2486, 0.25, 0.0603], ["In", "4c", 0.2889, 0.25, 0.7921], ["Cl", "4c", 0.3569, 0.25, 0.461], ["Cl", "4c", 0.4036, 0.25, 0.6394], ["Cl", "4c", 0.4129, 0.25, 0.1991], ["Cl", "4c", 0.4914, 0.25, 0.9363]], "relaxed_in": "r²SCAN+rVV10", "starting_structure": "a guess, made by putting other elements into another crystal's structure, and relaxing or resizing it with learned potentials"}, "values": {"sites": {"La": {"Vzz_1e21_V_per_m2": -3.76, "asymmetry": 0.44, "isotope": "139La", "quadrupole_coupling_size_MHz": 18.7, "highest_NQR_line_MHz": 3.93}, "In": {"Vzz_1e21_V_per_m2": -1.36, "asymmetry": 0.82, "isotope": "115In", "quadrupole_coupling_size_MHz": 25.4, "highest_NQR_line_MHz": 3.99}, "Cl1": {"Vzz_1e21_V_per_m2": -3.43, "asymmetry": 0.58, "Vzz_axis": "at 72° to its shortest bond (to La)", "isotope": "35Cl", "quadrupole_coupling_size_MHz": 6.78, "highest_NQR_line_MHz": 3.57}, "Cl2": {"Vzz_1e21_V_per_m2": -5.16, "asymmetry": 0.23, "Vzz_axis": "at 86° to its shortest bond (to La)", "isotope": "35Cl", "quadrupole_coupling_size_MHz": 10.2, "highest_NQR_line_MHz": 5.14}, "Cl3": {"Vzz_1e21_V_per_m2": 2.13, "asymmetry": 0.22, "Vzz_axis": "towards a neighbouring La", "isotope": "35Cl", "quadrupole_coupling_size_MHz": 4.21, "highest_NQR_line_MHz": 2.12}, "Cl4": {"Vzz_1e21_V_per_m2": -3.23, "asymmetry": 0.99, "isotope": "35Cl", "quadrupole_coupling_size_MHz": 6.38, "highest_NQR_line_MHz": 3.67}}}, "ground_state": {"method": "r²SCAN+rVV10", "program": "dft", "energy_above_hull_meV_per_atom": 3, "magnetic_order": "none"}, "notes_on_the_results": {"notes": ["By Löwdin's projections, Cl1's p orbital along the axis of Vzz holds 1.86 electrons, and the two across it 1.79 each on average; Cl2's p orbital along the axis of Vzz holds 1.86 electrons, and the two across it 1.78 each on average; Cl4's p orbital along the axis of Vzz holds 1.83 electrons, and the two across it 1.79 each on average. These counts move charge from anions to cations, so they compare only between sites with like neighbours, and to about 0.03 electron. In our tests an imbalance of under 0.2 electron followed the gradient poorly.", "Where the asymmetry is near 1, Vzz's sign and axis say little."]}, "run_times": {"this_property": ["r²SCAN+rVV10 single point with electric field gradients (24 atoms, 64 k-points): 18 s on 16 vCPUs (Intel Xeon).", "r²SCAN+rVV10 single point (24 atoms, 64 k-points): 33 s on 16 vCPUs (Intel Xeon).", "Together these used 14 vCPU-minutes."]}}